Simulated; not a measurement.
{"formula": "Y6C2Te3Se", "space_group": "C2/m", "property": "relaxed structure and formation energy", "method": {"name": "r²SCAN", "program": "dft", "known_error": "On compounds other than oxides and halides in our tests, it missed measured formation enthalpies by 0.06 eV per atom and volumes by 1.6% on average. Its competing phases and elements may have used one too. Put on one zero, their energies agreed within 0.13 meV per atom in nine of ten, but about one magnetic run in fifty ended in another state."}, "notes": ["A learned potential took the relaxation's first steps, and DFT finished it. No distortion of lower symmetry was looked for, except any that an order of spins or orbitals brings, so the crystal may be unstable against one.", "The values with spin–orbit coupling rest on a further run, with no atom moved. All the others leave it out.", "The hull is built from a list of measured and predicted phases of these elements, in the same method. Most of those were relaxed by a learned potential and then loosely by DFT, which in a few left the potential's cell as it was.", "In our tests the cohesive energies of 22 transition metals missed by 0.4 eV per atom on average, and a compound carries its elements' errors in proportion.", "The states at the Fermi level are averaged over about 0.1 eV.", "A label such as Y1 counts that element's sites, in the structure's order.", "Our list of phases has no other structure of this formula, so none was compared."], "values": {"formation_energy_eV_per_atom": -1.36, "energy_above_hull_meV_per_atom": 0, "cohesive_energy_eV_per_atom": 5.47, "band_gap_eV": 0.0, "states_at_fermi_level_per_eV_per_atom": 0.4, "unenhanced_sommerfeld_coefficient_mJ_per_K2_per_mol_of_atoms": 0.94, "density_g_per_cm3": 5.91, "volume_Å3_per_atom": 23.87, "magnetic_order": "none", "formation_energy_with_spin_orbit_eV_per_atom": -1.356, "band_gap_with_spin_orbit_eV": 0.0, "states_at_fermi_level_with_spin_orbit_per_eV_per_atom": 0.4, "dimensions_of_bonding": 3, "is_polar": false, "nearest_neighbours_Å": {"Y–C": 2.44, "Y–Se": 2.86, "Y–Te": 2.99}, "neighbours": {"Y1": "2 C at 2.58 Å (100° apart), 1 Se at 3.00 Å, 3 Te (1 at 3.01 and 2 at 3.18 Å) and 3 Y (1 at 3.42 and 2 at 3.58 Å) [YC₂SeTe₃ octahedron, angles 77 to 100°]", "Y2": "3 C (1 at 2.57 and 2 at 2.65 Å), 3 Te (1 at 3.18 and 2 at 3.20 Å) and 3 Y (1 at 3.42 and 2 at 3.45 Å) [YC₃Te₃ octahedron, angles 76 to 97°]", "Y3": "1 C at 2.44 Å, 2 Se at 2.86 Å, 3 Te (2 at 2.99 and 1 at 3.26 Å) and 2 Y at 3.58 Å [YCSe₂Te₃ octahedron, angles 78 to 100°]", "C": "6 Y at 2.44 to 2.65 Å", "Te1": "6 Y (4 at 2.99 and 2 at 3.18 Å)", "Te2": "6 Y at 3.01 to 3.26 Å", "Se": "6 Y (4 at 2.86 and 2 at 3.00 Å)"}, "lowest_mixture_of_other_formulas": [{"formula": "Y6CTe5", "space_group": "C2/m", "share_of_atoms": 0.5, "formation_energy_eV_per_atom": -1.414, "structure_is_from": "Alexandria"}, {"formula": "Y2CSe", "space_group": "R-3m", "share_of_atoms": 0.333, "formation_energy_eV_per_atom": -1.41, "structure_is_from": "Alexandria"}, {"formula": "Y2CTe", "space_group": "P6_3/mmc", "share_of_atoms": 0.167, "formation_energy_eV_per_atom": -1.092, "structure_is_from": "OQMD"}], "energy_above_that_mixture_meV_per_atom": -1}, "structure": {"cell": {"a": 18.029, "b": 3.944, "c": 8.38, "beta": 105.98}, "sites": [["Y", "4i", 0.172, 0, 0.6392], ["Y", "4i", 0.1816, 0, 0.0519], ["Y", "4i", 0.4703, 0, 0.2437], ["C", "4i", 0.3296, 0, 0.164], ["Te", "2a", 0, 0, 0], ["Te", "4i", 0.342, 0, 0.6657], ["Se", "2c", 0, 0, 0.5]], "relaxed_in": "r²SCAN", "before_relaxation": {"source": "a calculated one from the Alexandria database", "space_group": "C2/m", "cell": {"a": 18.091, "b": 3.944, "c": 8.4, "beta": 106.03}, "sites": [["Y", "4i", 0.1728, 0, 0.6395], ["Y", "4i", 0.1818, 0, 0.0519], ["Y", "4i", 0.4694, 0, 0.2432], ["C", "4i", 0.3292, 0, 0.1638], ["Te", "2a", 0, 0, 0], ["Te", "4i", 0.3427, 0, 0.6665], ["Se", "2c", 0, 0, 0.5]]}}, "notes_on_the_results": {"notes": ["Through its 2 C, 3 Te and 1 Se, Y1 shares edges with 12 Y, and corners with 6 Y (Y–C/Se/Te–Y 168 to 180°). Through its 3 C and 3 Te, Y2 shares edges with 12 Y, and corners with 6 Y (Y–C/Te–Y 168 to 180°). Through its 1 C, 3 Te and 2 Se, Y3 shares edges with 12 Y, and corners with 6 Y (Y–C/Se/Te–Y 171 to 180°).", "The formation energy is relative to hcp Y (ferromagnetic in r²SCAN, unlike the real metal; the moments lower that metal by about 40 meV per Y atom), graphite, trigonal Te and trigonal Se.", "No lower state came from starting with parallel spins."]}, "run_times": {"relaxation_and_ground_state": ["The learned potential PET-MAD, first guess at the structure, which DFT may not use (12 atoms): 12 s on 4 vCPUs (AMD EPYC).", "r²SCAN single point, 2 runs (12 atoms): 16 s (135 k-points, light settings) and 20 s (36 k-points, spin-polarised) on 4 vCPUs (AMD EPYC).", "r²SCAN single point, 3 runs (12 atoms): from 12 s (135 k-points, spin-polarised, light settings) to 18 s (405 k-points) on 16 vCPUs (AMD EPYC), summing to 42 s.", "r²SCAN relaxation (12 atoms, 160 k-points, 5 steps): 15 s on 16 vCPUs (AMD EPYC).", "r²SCAN single point with band energies (12 atoms, 160 k-points, bands at 225 k-points): 27 s on 16 vCPUs (AMD EPYC).", "r²SCAN single point with density of states (12 atoms, 80 k-points, 640-point k-mesh for the density of states): 13 s on 16 vCPUs (AMD EPYC).", "r²SCAN+SOC single point with density of states (12 atoms, 80 k-points, 640-point k-mesh for the density of states): 51 s on 16 vCPUs (AMD EPYC).", "Together these used 43 vCPU-minutes."]}}